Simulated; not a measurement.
{"formula": "CsAlO2", "space_group": "Fd-3m", "property": "refractive index and optical absorption", "method": {"name": "r²SCAN by independent particles, moved to HSE06's gap, without excitons, local fields, phonons or spin–orbit coupling", "program": "dft", "known_error": "In our tests on 54 crystals with direct gaps over 1.2 eV, it missed the refractive index measured below the gap by 3% on average, while Abbe numbers were about a quarter too high, and absorption near the edge was often only half the measured."}, "notes": ["The onsets share the error of HSE06's gap. In our tests on 19 crystals other than halides to which it gave over 6 eV, HSE06 missed the measured gap, mostly an edge of absorption, by 0.65 eV on average, and was usually too narrow.", "The remaining notes are on the crystal's structure and ground state.", "The gap in r²SCAN is typically 20 to 30% too narrow, by our tests."], "structure": {"origin_choice": 2, "cell": {"a": 8.126}, "sites": [["Cs", "8a", 0.125, 0.125, 0.125], ["Al", "8b", 0.375, 0.375, 0.375], ["O", "16d", 0.5, 0.5, 0.5]], "relaxed_in": "r²SCAN", "starting_structure": "a measured one from the Crystallography Open Database"}, "values": {"refractive_index_at_long_wavelengths": 1.73, "electronic_permittivity": 3.0, "refractive_index_at_589_nm": 1.75, "abbe_number": 51, "onset_of_direct_absorption_at_1_per_μm_eV": 6.77, "onset_above_band_gap_eV": 0.64, "onset_of_direct_absorption_at_10_per_μm_eV": 6.82, "direct_absorption_at_589_nm_per_μm": 0, "efficiency_of_an_ideal_solar_cell_0.5_μm_thick_by_direct_absorption_percent": 0.0}, "ground_state": {"method": "r²SCAN", "program": "dft", "energy_above_hull_meV_per_atom": 0, "magnetic_order": "none"}, "notes_on_the_results": {"notes": ["Every transition is moved up by 0.78 eV, which makes the least direct gap 6.15 eV, as in HSE06. That is also its band gap, to within 0.02 eV.", "The transition across r²SCAN's least direct gap, at Γ, is forbidden or nearly so: its Kane energy 2|p|²/m is under 0.01 eV. The first transition at that point whose mean Kane energy is 1 eV or more lies 1.05 eV higher.", "Direct absorption that is under 1 per μm, but can still matter in a thick piece, begins at the least direct gap of 6.15 eV.", "Up to 13 eV, the mean ε₂, smoothed, has peaks of 3.9 at 8.3 eV, 3.2 at 9.3 eV and 1.7 at 11.5 eV."]}, "run_times": {"this_property": ["HSE06 single point with band energies (8 atoms, 4×4×4 k-mesh, bands at 2 k-points): 9 s on 16 vCPUs (AMD EPYC).", "r²SCAN single point with independent-particle optics, 2 runs (8 atoms, 5×5×5 k-mesh): 4 s (1 k-point for the optics, 18 empty bands) and 25 s (28 empty bands) on 4 vCPUs (AMD EPYC).", "Together these used 4.3 vCPU-minutes."]}}